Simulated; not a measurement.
{"subject": "Diffusion of Be along the Σ3 (112)[1-10] symmetric tilt boundary of Cu (fcc)", "series": ["Solutes and the host's own atoms diffusing along the Σ3 (112)[1-10] symmetric tilt boundary of Cu (fcc), in which the moving element changes", "Diffusion of Be along grain boundaries of Cu (fcc), in which the boundary changes", "Diffusion of Be along the Σ3 (112)[1-10] symmetric tilt boundary of metals, in which the host changes"], "method": "Plane-wave PAW r²SCAN, at a cutoff of 450 eV, with no spin–orbit coupling, zero-point energy, tunnelling or entropy. The periodic cell has 232 sites and one defect, 8.0 Å from its images. Its size is fixed, as are the atoms at its second boundary, 21.3 Å away. The perfect crystal's cell has 108 sites, and meshes that are about as dense. A learned potential proposed the defect's forms and the hops between them, some of several atoms at once, within about 4.5 Å of the boundary. An optimiser of ours then relaxed on r²SCAN's forces the forms that might be lowest, and the forms and saddles of the lowest routes, aiming at 0.03 eV/Å, on 6 k-points and with a Gaussian smearing of 0.25 eV. Those runs had no spin. It passed by those of the host's hops that the potential, corrected by the case's DFT results, put about 0.3 eV or more under their route's top. Hops in which atoms pass from site to site in a ring round the cell were left out. Each relaxed hop was traced from end to end, in steps that move no atom by more than about 1 Å, so a short one may have no points but its ends and its top. No frequencies were calculated. Each energy is a single point on 21 k-points, with a search for lower electronic states, extrapolated from a smearing of 0.15 eV. There the program solves a few k-points and interpolates to the rest, and the search's trials take a coarser mesh. The other methods are such single points on r²SCAN's deciding structures, on 21 k-points, scaled to their own volume of Cu: PBEsol (360 eV, lengths × 0.9964) and RPBE (360 eV, lengths × 1.0269). Lengths, charges and moments are r²SCAN's. A route is a chain of hops that carries Be on without end, at least partly along the named direction, and its migration barrier is its highest point over that defect's lowest form. A guest and its vacancy or extra atom travel together, within about half the cell's width, so routes on which they part are left out. Each activation energy counts from the lowest state in its own cell, so where the boundary binds the mover it can have a higher one than the crystal and still carry more. An activation energy adds the cost of forming that defect from the lowest state of Be in the same cell, with the host's atoms taken from or given to the perfect crystal.", "known_errors": "In random cases without a gap, a second search, twice as hard and on another potential, changed the easiest direction's value by 0.03 eV on average (2% of the mean value), and by over 0.1 eV in 4 of 32, and the other direction's by 0.02 eV on average (1% of the mean value), and by over 0.1 eV in 3 of 32. In tests, mostly of metals' grain boundaries, a new search in a cell of about twice the area changed the easiest direction's value by 0.15 eV on average (8% of the mean value), and by over 0.1 eV in 7 of 12, and the other direction's by 0.13 eV on average (6% of the mean value), and by over 0.1 eV in 3 of 11. One ordered boundary or interface at 0 K isn't a real one, which is more disordered and has many routes.", "lab_check": "This sort missed its lab check, of activation energies in metals. Differences between guests in one metal were off by 0.41 eV, or 148% of their measured size. Differences between metals' self-diffusion were off by 0.50 eV, or 54% of their measured size. Most guests' measurements are of the triple product, which includes segregation, and were compared with the route's top over the guest in the perfect crystal. The median of three of our higher-energy boundaries stood for a polycrystal. Each was taken in its easiest direction, though a real polycrystal needs the harder ones too.", "clean_boundary": {"method": "r²SCAN", "crystal": "fcc", "sigma": 3, "disorientation_deg": 60.0, "energy_J_m2": 0.657, "excess_volume_A": 0.1, "work_of_separation_J_m2": 2.94, "roomiest_hole_radius_A": 1.91, "roomiest_hole_radius_in_the_bulk_A": 1.79, "repeat_in_coincidence_cells": 1, "found_by": "A search of 1,000 trials on interatomic potentials, ranked by the learned PET-MAD, varied the grains' slide, the boundary's number of atoms and its repeat, at the crystal's composition. r²SCAN relaxed the lowest candidates, and this is the lowest of those that ended soundly, or the simplest that ties with it."}, "doubts": ["Some of these results are doubtful; see the notes after them."], "in_the_perfect_crystal": [{"defect": "Be on a site", "searched": {"PET-MAD": {"starts": 5, "forms": 1}, "r²SCAN": {"forms": 1}}, "forms": [{"form": "A", "Be": {"neighbours_A": {"Cu": [2.49, 2.49, 2.49, 2.49, 2.49, 2.49, 2.49, 2.49, 2.5, 2.5, 2.5, 2.5]}, "next_atom_beyond_those_A": 3.58, "Voronoi_volume_A3": 11.0, "from_the_nearest_Cu_site_A": 0.0, "Bader_charge_e": 1.26}, "over_the_lowest_form_eV": {"r²SCAN": 0.0}}], "lowest_form_over_the_lowest_state_of_Be_here_eV": {"r²SCAN": 0.0, "PBEsol": 0.0, "RPBE": 0.0}}, {"defect": "Be in place of Cu, with one Cu vacancy", "searched": {"PET-MAD": {"starts": 20, "forms": 4, "paths": 6}, "r²SCAN": {"forms": 4, "paths": 2}}, "forms": [{"form": "A", "Be": {"neighbours_A": {"Cu": [2.48, 2.48, 2.48, 2.48, 2.48, 2.48, 2.49, 2.49, 2.51, 2.51, 2.51, 2.51]}, "next_atom_beyond_those_A": 3.57, "Voronoi_volume_A3": 10.9, "from_the_nearest_Cu_site_A": 0.02, "Bader_charge_e": 1.27}, "emptiest_Cu_site_before_it_was_emptied": {"neighbours_A": {"Cu": [2.53, 2.53, 2.53, 2.53, 2.53, 2.53, 2.53, 2.53, 2.53, 2.53, 2.53, 2.53]}, "next_atom_beyond_those_A": 3.58, "Voronoi_volume_A3": 11.4}, "nearest_atom_to_that_site_now_A": 2.49, "Be_to_that_A": 3.55, "over_the_lowest_form_eV": {"r²SCAN": 0.0}}, {"form": "B", "Be": {"neighbours_A": {"Cu": [2.49, 2.49, 2.49, 2.49, 2.49, 2.49, 2.5, 2.5, 2.5, 2.5, 2.5, 2.52]}, "next_atom_beyond_those_A": 3.57, "Voronoi_volume_A3": 11.0, "from_the_nearest_Cu_site_A": 0.01}, "emptiest_Cu_site_before_it_was_emptied": {"neighbours_A": {"Cu": [2.53, 2.53, 2.53, 2.53, 2.53, 2.53, 2.53, 2.53, 2.53, 2.53, 2.53, 2.53]}, "next_atom_beyond_those_A": 3.58, "Voronoi_volume_A3": 11.4}, "nearest_atom_to_that_site_now_A": 2.49, "Be_to_that_A": 5.06, "over_the_lowest_form_eV": {"r²SCAN": 0.02}}, {"form": "C", "Be": {"neighbours_A": {"Cu": [2.45, 2.46, 2.46, 2.46, 2.46, 2.48, 2.48, 2.49, 2.49, 2.49, 2.49]}, "next_atom_beyond_those_A": 3.54, "Voronoi_volume_A3": 11.4, "from_the_nearest_Cu_site_A": 0.06}, "emptiest_Cu_site_before_it_was_emptied": {"neighbours_A": {"Cu": [2.53, 2.53, 2.53, 2.53, 2.53, 2.53, 2.53, 2.53, 2.53, 2.53, 2.53, 2.53]}, "next_atom_beyond_those_A": 3.58, "Voronoi_volume_A3": 11.4}, "nearest_atom_to_that_site_now_A": 2.45, "Be_to_that_A": 2.59, "over_the_lowest_form_eV": {"r²SCAN": 0.04}}], "lowest_form_over_the_lowest_state_of_Be_here_eV": {"r²SCAN": 1.15, "PBEsol": 1.24, "RPBE": 0.99}, "main_hops": [{"hop": 1, "between_forms": ["C", "C"], "atoms_that_move_A": [["Be", 2.64]], "Be_at_the_top": {"neighbours_A": {"Cu": [2.23, 2.23, 2.23, 2.23, 2.72, 2.72, 2.72, 2.72]}, "next_atom_beyond_those_A": 3.32, "Voronoi_volume_A3": 13.6, "Bader_charge_e": 1.48}, "top_over_its_two_ends_eV": {"r²SCAN": [0.61, 0.61]}, "top_over_the_lowest_form_eV": {"r²SCAN": 0.65}}, {"hop": 2, "between_forms": ["C", "C"], "atoms_that_move_A": [["Cu", 2.38]], "Cu_at_the_top": {"neighbours_A": {"Be": [2.24], "Cu": [2.31, 2.35, 2.42, 2.6, 2.61, 2.83, 2.83]}, "next_atom_beyond_those_A": 3.14, "Voronoi_volume_A3": 14.2, "Bader_charge_e": -0.2}, "top_over_its_two_ends_eV": {"r²SCAN": [0.61, 0.61]}, "top_over_the_lowest_form_eV": {"r²SCAN": 0.65}}], "lowest_route_in_any_direction": {"hops_in_a_repeat": 4, "repeat_A": 2.53, "highest_hop": 2, "migration_barrier_eV": {"r²SCAN": 0.65, "PBEsol": 0.65, "RPBE": 0.58}}}, {"defect": "Be as an interstitial, or on a site beside an interstitial Cu atom", "searched": {"PET-MAD": {"starts": 46, "forms": 3, "paths": 26}, "r²SCAN": {"forms": 2, "paths": 1}}, "forms": [{"form": "A", "Be": {"neighbours_A": {"Cu": [2.01, 2.01, 2.02, 2.02, 2.02, 2.03]}, "next_atom_beyond_those_A": 3.02, "Voronoi_volume_A3": 8.2, "from_the_nearest_Cu_site_A": 1.74, "Bader_charge_e": 1.42}, "over_the_lowest_form_eV": {"r²SCAN": 0.0}}, {"form": "B", "Be": {"neighbours_A": {"Cu": [1.99, 1.99, 2.0, 2.05, 2.06, 2.07]}, "next_atom_beyond_those_A": 2.79, "Voronoi_volume_A3": 8.2, "from_the_nearest_Cu_site_A": 1.64, "Bader_charge_e": 1.43}, "over_the_lowest_form_eV": {"r²SCAN": 0.0}}], "lowest_form_over_the_lowest_state_of_Be_here_eV": {"r²SCAN": 2.03, "PBEsol": 2.07, "RPBE": 1.68}, "main_hops": [{"hop": 1, "between_forms": ["B", "B"], "atoms_that_move_A": [["Be", 2.3]], "Be_at_the_top": {"neighbours_A": {"Cu": [1.89, 1.89, 2.2, 2.2, 2.2, 2.21]}, "next_atom_beyond_those_A": 2.77, "Voronoi_volume_A3": 8.8, "Bader_charge_e": 1.43}, "top_over_its_two_ends_eV": {"r²SCAN": [0.57, 0.57]}, "top_over_the_lowest_form_eV": {"r²SCAN": 0.57}}], "lowest_route_in_any_direction": {"hops_in_a_repeat": 1, "repeat_A": 2.53, "highest_hop": 1, "migration_barrier_eV": {"r²SCAN": 0.57, "PBEsol": 0.58, "RPBE": 0.51}}}], "at_the_boundary": [{"defect": "Be on a site", "searched": {"PET-MAD": {"starts": 28, "forms": 12}, "r²SCAN": {"forms": 3}}, "forms": [{"form": "A", "Be": {"height_A": 2.98, "neighbours_A": {"Cu": [2.35, 2.35, 2.35, 2.36, 2.4, 2.41, 2.41, 2.43, 2.43, 2.53, 2.53]}, "next_atom_beyond_those_A": 3.28, "Voronoi_volume_A3": 10.3, "from_the_nearest_Cu_site_A": 0.06}, "over_the_lowest_form_eV": {"r²SCAN": 0.0}}], "lowest_form_over_the_lowest_state_of_Be_here_eV": {"r²SCAN": 0.0, "PBEsol": 0.0, "RPBE": 0.0}}, {"defect": "Be in place of Cu, with one Cu vacancy", "searched": {"PET-MAD": {"starts": 272, "forms": 252, "paths": 412}, "r²SCAN": {"forms": 17, "paths": 13, "further_tops_looked_at": 10}}, "forms": [{"form": "A", "Be": {"height_A": 2.97, "neighbours_A": {"Cu": [2.29, 2.3, 2.3, 2.32, 2.37, 2.38, 2.4, 2.42, 2.42, 2.43]}, "next_atom_beyond_those_A": 3.24, "Voronoi_volume_A3": 10.1, "from_the_nearest_Cu_site_A": 0.13}, "emptiest_Cu_site_before_it_was_emptied": {"height_A": 2.96, "neighbours_A": {"Cu": [2.42, 2.42, 2.43, 2.43, 2.46, 2.46, 2.48, 2.5, 2.5, 2.53, 2.53]}, "next_atom_beyond_those_A": 3.19, "Voronoi_volume_A3": 11.0}, "nearest_atom_to_that_site_now_A": 2.21, "Be_to_that_A": 2.62, "over_the_lowest_form_eV": {"r²SCAN": 0.0}}, {"form": "B", "Be": {"height_A": 1.35, "neighbours_A": {"Cu": [2.28, 2.29, 2.29, 2.33, 2.36, 2.37, 2.37, 2.42, 2.42, 2.44]}, "next_atom_beyond_those_A": 3.16, "Voronoi_volume_A3": 10.0, "from_the_nearest_Cu_site_A": 0.68, "Bader_charge_e": 1.41}, "emptiest_Cu_site_before_it_was_emptied": {"height_A": 1.11, "neighbours_A": {"Cu": [2.45, 2.45, 2.47, 2.47, 2.48, 2.51, 2.51, 2.53, 2.53, 2.56, 2.56]}, "next_atom_beyond_those_A": 3.45, "Voronoi_volume_A3": 11.6}, "nearest_atom_to_that_site_now_A": 1.83, "Be_to_that_A": 2.71, "host_atoms_well_off_their_sites": 6, "over_the_lowest_form_eV": {"r²SCAN": 0.01}}, {"form": "C", "Be": {"height_A": 0.07, "neighbours_A": {"Cu": [2.32, 2.34, 2.38, 2.42, 2.44, 2.45, 2.45, 2.46, 2.51, 2.55]}, "next_atom_beyond_those_A": 3.35, "Voronoi_volume_A3": 11.3, "from_the_nearest_Cu_site_A": 0.17}, "emptiest_Cu_site_before_it_was_emptied": {"height_A": 0.92, "neighbours_A": {"Cu": [2.42, 2.42, 2.45, 2.45, 2.45, 2.45, 2.49, 2.49, 2.52, 2.53, 2.53, 2.93]}, "next_atom_beyond_those_A": 3.57, "Voronoi_volume_A3": 11.0}, "nearest_atom_to_that_site_now_A": 2.22, "Be_to_that_A": 2.61, "over_the_lowest_form_eV": {"r²SCAN": 0.34}}, {"form": "D", "Be": {"height_A": 0.06, "neighbours_A": {"Cu": [2.36, 2.4, 2.41, 2.43, 2.43, 2.44, 2.47, 2.47, 2.49, 2.54, 2.67]}, "next_atom_beyond_those_A": 3.42, "Voronoi_volume_A3": 11.0, "from_the_nearest_Cu_site_A": 0.19}, "emptiest_Cu_site_before_it_was_emptied": {"height_A": 0.92, "neighbours_A": {"Cu": [2.42, 2.42, 2.45, 2.45, 2.45, 2.45, 2.49, 2.49, 2.52, 2.53, 2.53, 2.93]}, "next_atom_beyond_those_A": 3.57, "Voronoi_volume_A3": 11.0}, "nearest_atom_to_that_site_now_A": 2.23, "Be_to_that_A": 4.42, "over_the_lowest_form_eV": {"r²SCAN": 0.36}}, {"form": "E", "Be": {"height_A": 0.03, "neighbours_A": {"Cu": [2.29, 2.3, 2.37, 2.38, 2.41, 2.41, 2.44, 2.44, 2.5, 2.51]}, "next_atom_beyond_those_A": 3.41, "Voronoi_volume_A3": 10.7, "from_the_nearest_Cu_site_A": 0.33, "Bader_charge_e": 1.34}, "emptiest_Cu_site_before_it_was_emptied": {"height_A": 1.11, "neighbours_A": {"Cu": [2.45, 2.45, 2.47, 2.47, 2.48, 2.51, 2.51, 2.53, 2.53, 2.56, 2.56]}, "next_atom_beyond_those_A": 3.45, "Voronoi_volume_A3": 11.6}, "nearest_atom_to_that_site_now_A": 2.26, "Be_to_that_A": 2.89, "over_the_lowest_form_eV": {"r²SCAN": 0.39}}, {"form": "F", "Be": {"height_A": 0.9, "neighbours_A": {"Cu": [2.33, 2.36, 2.36, 2.37, 2.38, 2.38, 2.42, 2.45, 2.48, 2.52]}, "next_atom_beyond_those_A": 3.01, "Voronoi_volume_A3": 11.1, "from_the_nearest_Cu_site_A": 0.07}, "emptiest_Cu_site_before_it_was_emptied": {"height_A": 0.87, "neighbours_A": {"Cu": [2.44, 2.45, 2.45, 2.5, 2.5, 2.53, 2.53, 2.56, 2.71, 2.71, 2.79, 2.79]}, "next_atom_beyond_those_A": 3.19, "Voronoi_volume_A3": 12.0}, "nearest_atom_to_that_site_now_A": 2.32, "Be_to_that_A": 2.51, "over_the_lowest_form_eV": {"r²SCAN": 0.42}}, {"form": "G", "Be": {"height_A": 0.11, "neighbours_A": {"Cu": [2.33, 2.35, 2.41, 2.41, 2.42, 2.45, 2.46, 2.47, 2.52, 2.54]}, "next_atom_beyond_those_A": 3.4, "Voronoi_volume_A3": 11.6, "from_the_nearest_Cu_site_A": 0.08}, "emptiest_Cu_site_before_it_was_emptied": {"height_A": 0.14, "neighbours_A": {"Cu": [2.41, 2.44, 2.49, 2.49, 2.53, 2.53, 2.54, 2.54, 2.55, 2.55, 2.56]}, "next_atom_beyond_those_A": 3.46, "Voronoi_volume_A3": 11.7}, "nearest_atom_to_that_site_now_A": 2.23, "Be_to_that_A": 2.61, "over_the_lowest_form_eV": {"r²SCAN": 0.44}}, {"form": "H", "Be": {"height_A": 1.01, "neighbours_A": {"Cu": [2.35, 2.41, 2.42, 2.43, 2.43, 2.46, 2.48, 2.53, 2.65, 2.85, 2.94, 3.0]}, "next_atom_beyond_those_A": 3.59, "Voronoi_volume_A3": 11.9, "from_the_nearest_Cu_site_A": 0.17}, "emptiest_Cu_site_before_it_was_emptied": {"height_A": 0.92, "neighbours_A": {"Cu": [2.42, 2.42, 2.45, 2.45, 2.45, 2.45, 2.49, 2.49, 2.52, 2.53, 2.53, 2.93]}, "next_atom_beyond_those_A": 3.57, "Voronoi_volume_A3": 11.0}, "nearest_atom_to_that_site_now_A": 2.21, "Be_to_that_A": 2.44, "over_the_lowest_form_eV": {"r²SCAN": 0.5}}, {"form": "I", "Be": {"height_A": 0.09, "neighbours_A": {"Cu": [2.35, 2.43, 2.44, 2.45, 2.45, 2.48, 2.49, 2.51, 2.51, 2.58]}, "next_atom_beyond_those_A": 3.39, "Voronoi_volume_A3": 12.3, "from_the_nearest_Cu_site_A": 0.04, "Bader_charge_e": 1.31}, "emptiest_Cu_site_before_it_was_emptied": {"height_A": 0.87, "neighbours_A": {"Cu": [2.44, 2.45, 2.45, 2.5, 2.5, 2.53, 2.53, 2.56, 2.71, 2.71, 2.79, 2.79]}, "next_atom_beyond_those_A": 3.19, "Voronoi_volume_A3": 12.0}, "nearest_atom_to_that_site_now_A": 2.36, "Be_to_that_A": 2.44, "over_the_lowest_form_eV": {"r²SCAN": 0.64}}], "main_hops": [{"hop": 1, "between_forms": ["G", "G"], "atoms_that_move_A": [["Be", 2.68]], "Be_at_the_top": {"height_A": 0.32, "neighbours_A": {"Cu": [2.26, 2.26, 2.33, 2.41, 2.42, 2.6, 2.61, 2.65, 2.66]}, "next_atom_beyond_those_A": 3.36, "Voronoi_volume_A3": 13.0, "Bader_charge_e": 1.41}, "top_over_its_two_ends_eV": {"r²SCAN": [0.24, 0.24]}, "top_over_the_lowest_form_eV": {"r²SCAN": 0.68}}, {"hop": 2, "between_forms": ["C", "E"], "atoms_that_move_A": [["Cu", 2.06]], "Cu_at_the_top": {"height_A": 0.12, "neighbours_A": {"Cu": [2.3, 2.33, 2.44, 2.48, 2.69, 2.69, 2.79], "Be": [2.3]}, "next_atom_beyond_those_A": 2.98, "Voronoi_volume_A3": 13.4, "Bader_charge_e": -0.17}, "top_over_its_two_ends_eV": {"r²SCAN": [0.34, 0.3]}, "top_over_the_lowest_form_eV": {"r²SCAN": 0.69}}, {"hop": 3, "between_forms": ["C", "G"], "atoms_that_move_A": [["Cu", 2.23]], "Cu_at_the_top": {"height_A": 0.04, "neighbours_A": {"Be": [2.21], "Cu": [2.38, 2.39, 2.45, 2.5, 2.58, 2.69, 2.77]}, "next_atom_beyond_those_A": 2.88, "Voronoi_volume_A3": 13.3}, "top_over_its_two_ends_eV": {"r²SCAN": [0.34, 0.24]}, "top_over_the_lowest_form_eV": {"r²SCAN": 0.69}}, {"hop": 4, "between_forms": ["F", "H"], "atoms_that_move_A": [["Be", 2.49]], "Be_at_the_top": {"height_A": 1.13, "neighbours_A": {"Cu": [2.18, 2.23, 2.32, 2.33, 2.37]}, "next_atom_beyond_those_A": 2.8, "Voronoi_volume_A3": 13.4, "Bader_charge_e": 1.46}, "top_over_its_two_ends_eV": {"r²SCAN": [0.51, 0.43]}, "top_over_the_lowest_form_eV": {"r²SCAN": 0.93}}, {"hop": 5, "between_forms": ["I", "D"], "atoms_that_move_A": [["Cu", 2.23]], "Cu_at_the_top": {"height_A": 1.06, "neighbours_A": {"Cu": [2.3, 2.39, 2.42, 2.42, 2.5, 2.63, 2.74, 2.93]}, "next_atom_beyond_those_A": 3.03, "Voronoi_volume_A3": 14.2}, "top_over_its_two_ends_eV": {"r²SCAN": [0.42, 0.71]}, "top_over_the_lowest_form_eV": {"r²SCAN": 1.07}}], "lowest_route_along_[1-10]": {"hops_in_a_repeat": 5, "repeat_A": {"[1-10]": 2.53, "[11-1]": 0.0}, "highest_hop": 3, "migration_barrier_eV": {"r²SCAN": 0.69, "PBEsol": 0.7, "RPBE": 0.59}}, "lowest_route_along_[11-1]": {"hops_in_a_repeat": 13, "repeat_A": {"[1-10]": 0.0, "[11-1]": 6.19}, "highest_hop": 5, "migration_barrier_eV": {"r²SCAN": 1.07, "PBEsol": 1.08, "RPBE": 0.95}}}, {"defect": "Be as an interstitial, or on a site beside an interstitial Cu atom", "searched": {"PET-MAD": {"starts": 182, "forms": 51, "paths": 768}, "r²SCAN": {"forms": 7, "paths": 5, "further_tops_looked_at": 19}}, "forms": [{"form": "A", "Be": {"height_A": 0.08, "neighbours_A": {"Cu": [2.06, 2.1, 2.1, 2.25, 2.25, 2.27, 2.27, 2.43]}, "next_atom_beyond_those_A": 2.73, "Voronoi_volume_A3": 9.0, "from_the_nearest_Cu_site_A": 1.57, "Bader_charge_e": 1.46}, "over_the_lowest_form_eV": {"r²SCAN": 0.0}}, {"form": "B", "Be": {"height_A": 1.11, "neighbours_A": {"Cu": [2.06, 2.1, 2.1, 2.25, 2.25, 2.27, 2.27, 2.43]}, "next_atom_beyond_those_A": 2.73, "Voronoi_volume_A3": 9.0, "from_the_nearest_Cu_site_A": 1.81, "Bader_charge_e": 1.46}, "over_the_lowest_form_eV": {"r²SCAN": 0.01}}, {"form": "C", "Be": {"height_A": 0.04, "neighbours_A": {"Cu": [2.02, 2.14, 2.15, 2.2, 2.38, 2.39, 2.4, 2.54, 2.55]}, "next_atom_beyond_those_A": 3.08, "Voronoi_volume_A3": 9.6, "from_the_nearest_Cu_site_A": 0.69, "Bader_charge_e": 1.46}, "Cu_atom_farthest_off_a_site": {"height_A": 0.11, "neighbours_A": {"Be": [2.02], "Cu": [2.21, 2.31, 2.31]}, "next_atom_beyond_those_A": 2.57, "Voronoi_volume_A3": 10.8, "from_the_nearest_Cu_site_A": 1.32}, "Be_to_that_A": 2.02, "host_atoms_well_off_their_sites": 2, "over_the_lowest_form_eV": {"r²SCAN": 0.94}}], "main_hops": [{"hop": 1, "between_forms": ["B", "B"], "atoms_that_move_A": [["Be", 2.53]], "Be_at_the_top": {"height_A": 1.03, "neighbours_A": {"Cu": [1.99, 2.07, 2.19, 2.19, 2.22]}, "next_atom_beyond_those_A": 2.48, "Voronoi_volume_A3": 9.8, "Bader_charge_e": 1.45}, "top_over_its_two_ends_eV": {"r²SCAN": [0.52, 0.52]}, "top_over_the_lowest_form_eV": {"r²SCAN": 0.54}}, {"hop": 2, "between_forms": ["one that isn't listed", "one that isn't listed"], "atoms_that_move_A": [["Be", 2.42], ["Cu", 2.34], ["Cu", 2.25], ["Cu", 1.02]], "Be_at_the_top": {"height_A": 1.51, "neighbours_A": {"Cu": [2.12, 2.12, 2.13, 2.14, 2.25, 2.29, 2.35]}, "next_atom_beyond_those_A": 2.85, "Voronoi_volume_A3": 9.7, "Bader_charge_e": 1.42}, "top_over_the_lowest_form_eV": {"r²SCAN": 1.07}}, {"hop": 3, "between_forms": ["A", "C"], "atoms_that_move_A": [["Be", 3.17], ["Cu", 0.98], ["Cu", 0.85]], "Be_at_the_top": {"height_A": 0.24, "neighbours_A": {"Cu": [2.1, 2.14, 2.17, 2.24, 2.3, 2.33, 2.44, 2.51]}, "next_atom_beyond_those_A": 2.76, "Voronoi_volume_A3": 9.8, "Bader_charge_e": 1.43}, "top_over_its_two_ends_eV": {"r²SCAN": [1.14, 0.21]}, "top_over_the_lowest_form_eV": {"r²SCAN": 1.14}}], "lowest_route_along_[1-10]": {"hops_in_a_repeat": 1, "repeat_A": {"[1-10]": 2.53, "[11-1]": 0.0}, "highest_hop": 1, "migration_barrier_eV": {"r²SCAN": 0.54, "PBEsol": 0.5, "RPBE": 0.47}}, "lowest_route_along_[11-1]": {"hops_in_a_repeat": 4, "repeat_A": {"[1-10]": 2.53, "[11-1]": 6.19}, "highest_hop": 3, "migration_barrier_eV": {"r²SCAN": 1.14, "PBEsol": 1.15, "RPBE": 1.01}}}], "result": {"in the perfect crystal": {"carried_in_r²SCAN_by": "Be in place of Cu, with one Cu vacancy", "activation_energy_eV": {"r²SCAN": 1.79, "PBEsol": 1.89, "RPBE": 1.57}}, "along [1-10]": {"carried_in_r²SCAN_by": "Be as an interstitial, or on a site beside an interstitial Cu atom", "activation_energy_eV": {"r²SCAN": 1.13, "PBEsol": 1.14, "RPBE": 0.94}}, "along [11-1]": {"carried_in_r²SCAN_by": "Be as an interstitial, or on a site beside an interstitial Cu atom", "activation_energy_eV": {"r²SCAN": 1.73, "PBEsol": 1.79, "RPBE": 1.48}}, "segregation_energy_eV_negative_if_bound": {"r²SCAN": -0.22, "PBEsol": -0.23, "RPBE": -0.22}, "easiest_top_over_the_lowest_state_in_the_perfect_crystal_eV": {"r²SCAN": 0.9, "PBEsol": 0.91, "RPBE": 0.72}, "easiest_direction_less_the_perfect_crystal_eV": {"r²SCAN": -0.67, "PBEsol": -0.75, "RPBE": -0.63}, "agreement": "The methods agree on the sign. In r²SCAN, PBEsol and RPBE the activation energy is lower along the boundary. They span 0.12 eV, or 16% of the largest.", "with_the_segregation_energy_counted": {"about": "That difference plus the segregation energy is the change in the activation energy of the flux of Be, while it's dilute and in equilibrium with the perfect crystal. A strongly bound one soon fills its sites, and then gains less.", "easiest_direction_less_the_perfect_crystal_eV": {"r²SCAN": -0.89, "PBEsol": -0.99, "RPBE": -0.85}, "agreement": "The methods agree on the sign. In r²SCAN, PBEsol and RPBE that flux has a lower activation energy along the boundary. They span 0.14 eV, or 14% of the largest."}, "log10_rates": {"about": "The common logarithm of (kT/h) exp(−E/kT), per second, with that activation energy as E. The prefactor is assumed, and entropies and correlation are left out, so it may be off by a few powers of ten.", "at_100_C": {"easiest direction": {"r²SCAN": -2.4, "PBEsol": -2.5, "RPBE": 0.2, "spread": 2.7}, "perfect crystal": {"r²SCAN": -11.3, "PBEsol": -12.6, "RPBE": -8.3, "spread": 4.3}}, "at_400_C": {"easiest direction": {"r²SCAN": 4.7, "PBEsol": 4.6, "RPBE": 6.1, "spread": 1.5}, "perfect crystal": {"r²SCAN": -0.3, "PBEsol": -1.0, "RPBE": 1.4, "spread": 2.4}}}}, "structures": {"of": "Be as an interstitial, or on a site beside an interstitial Cu atom, at the boundary, relaxed in r²SCAN", "cell_A": [[5.0567, 6.1932, 0.0], [-5.0567, 6.1932, 0.0], [0.0, 0.0, 42.5377]], "boundary_at_z_A": 21.27, "symbols": "Cu Cu Cu Cu Cu Cu Cu Cu Cu Cu Cu Cu Cu Cu Cu Cu Cu Cu Cu Cu Cu Cu Cu Cu Cu Cu Cu Cu Cu Cu Cu Cu Cu Cu Cu Cu Cu Cu Cu Cu Cu Cu Cu Cu Cu Cu Cu Cu Cu Cu Cu Cu Cu Cu Cu Cu Cu Cu Cu Cu Cu Cu Cu Cu Cu Cu Cu Cu Cu Cu Cu Cu Cu Cu Cu Cu Cu Cu Cu Cu Cu Cu Cu Cu Cu Cu Cu Cu Cu Cu Cu Cu Cu Cu Cu Cu Cu Cu Cu Cu Cu Cu Cu Cu Cu Cu Cu Cu Cu Cu Cu Cu Cu Cu Cu Cu Cu Cu Cu Cu Cu Cu Cu Cu Cu Cu Cu Cu Cu Cu Cu Cu Cu Cu Cu Cu Cu Cu Cu Cu Cu Cu Cu Cu Cu Cu Cu Cu Cu Cu Cu Cu Cu Cu Cu Cu Cu Cu Cu Cu Cu Cu Cu Cu Cu Cu Cu Cu Cu Cu Cu Cu Cu Cu Cu Cu Cu Cu Cu Cu Cu Cu Cu Cu Cu Cu Cu Cu Cu Cu Cu Cu Cu Cu Cu Cu Cu Cu Cu Cu Cu Cu Cu Cu Cu Cu Cu Cu Cu Cu Cu Cu Cu Cu Cu Cu Cu Cu Cu Cu Cu Cu Cu Cu Cu Cu Cu Cu Cu Cu Cu Cu Be", "lowest_form_A": [[-1.26, 10.34, 0.87], [-2.53, 6.25, 0.92], [-2.53, 9.82, 40.98], [-1.26, 11.95, 41.42], [-1.26, 8.12, 42.4], [1.26, 4.15, 0.87], [0.0, 0.06, 0.92], [0.0, 3.63, 40.98], [1.26, 5.76, 41.42], [1.26, 1.93, 42.4], [1.26, 10.34, 0.87], [0.0, 6.25, 0.92], [0.0, 9.82, 40.98], [1.26, 11.95, 41.42], [1.26, 8.12, 42.4], [3.79, 10.34, 0.87], [2.53, 6.25, 0.92], [2.53, 9.82, 40.98], [3.79, 11.95, 41.42], [3.79, 8.12, 42.4], [-2.53, 8.52, 2.02], [-1.26, 6.57, 2.95], [-2.52, 10.68, 3.23], [-1.26, 8.71, 4.19], [-2.53, 6.66, 5.01], [-1.26, 10.79, 5.54], [-2.53, 8.75, 6.37], [-1.26, 6.68, 7.13], [-2.53, 10.81, 7.77], [-1.27, 8.75, 8.55], [-2.53, 6.68, 9.28], [-1.27, 10.82, 9.97], [-2.53, 8.76, 10.72], [-1.27, 6.69, 11.45], [-2.54, 10.82, 12.17], [-1.27, 8.76, 12.9], [-2.54, 6.7, 13.62], [-1.27, 10.83, 14.36], [-2.54, 8.77, 15.07], [-1.27, 6.71, 15.79], [-2.54, 10.84, 16.55], [-1.24, 8.78, 17.21], [-2.54, 6.7, 17.95], [-1.25, 10.87, 18.73], [-2.54, 8.85, 19.23], [-1.26, 6.7, 20.12], [-1.26, 10.09, 21.13], [-1.16, 7.91, 22.73], [-2.54, 12.04, 22.03], [-2.54, 9.91, 23.32], [-1.28, 12.03, 24.14], [-2.54, 7.89, 24.85], [-1.27, 9.95, 25.54], [-2.54, 12.02, 26.28], [-1.26, 7.88, 27.01], [-2.54, 9.94, 27.73], [-1.27, 12.0, 28.47], [-2.53, 7.87, 29.19], [-1.27, 9.92, 29.92], [-2.53, 11.98, 30.65], [-1.27, 7.85, 31.36], [-2.53, 9.91, 32.1], [-1.27, 11.97, 32.82], [-2.53, 7.84, 33.54], [-1.27, 9.9, 34.28], [-2.53, 11.96, 35.0], [-1.26, 7.83, 35.71], [-2.53, 9.88, 36.48], [-1.26, 11.94, 37.16], [-2.53, 7.81, 37.87], [-1.26, 9.87, 38.7], [-2.53, 11.92, 39.32], [-1.26, 7.8, 40.02], [0.0, 2.33, 2.02], [1.27, 0.38, 2.95], [0.0, 4.49, 3.23], [1.27, 2.52, 4.19], [0.0, 0.46, 5.01], [1.27, 4.59, 5.54], [0.0, 2.56, 6.37], [1.26, 0.48, 7.13], [-0.0, 4.62, 7.77], [1.26, 2.56, 8.55], [-0.0, 0.49, 9.28], [1.26, 4.62, 9.97], [-0.0, 2.56, 10.72], [1.26, 0.5, 11.45], [-0.0, 4.63, 12.16], [1.25, 2.57, 12.9], [-0.01, 0.5, 13.62], [1.26, 4.64, 14.36], [-0.03, 2.58, 15.07], [1.25, 0.51, 15.79], [-0.02, 4.65, 16.53], [1.22, 2.59, 17.21], [-0.01, 0.52, 17.97], [1.22, 4.67, 18.73], [-0.02, 2.57, 19.47], [1.24, 0.51, 20.12], [1.24, 3.89, 21.13], [1.13, 1.71, 22.73], [0.0, 5.86, 22.04], [-0.04, 3.78, 23.37], [1.26, 5.84, 24.14], [-0.06, 1.71, 24.84], [1.25, 3.76, 25.54], [-0.0, 5.82, 26.31], [1.25, 1.69, 27.01], [-0.01, 3.74, 27.74], [1.26, 5.8, 28.47], [-0.01, 1.67, 29.19], [1.26, 3.73, 29.92], [-0.0, 5.79, 30.65], [1.26, 1.66, 31.36], [-0.0, 3.72, 32.1], [1.26, 5.78, 32.82], [-0.0, 1.64, 33.54], [1.26, 3.7, 34.28], [0.0, 5.76, 35.0], [1.26, 1.63, 35.71], [0.0, 3.69, 36.48], [1.26, 5.75, 37.16], [0.0, 1.62, 37.87], [1.26, 3.68, 38.7], [0.0, 5.73, 39.32], [1.27, 1.61, 40.02], [0.0, 8.52, 2.02], [1.27, 6.57, 2.95], [0.0, 10.68, 3.23], [1.27, 8.71, 4.19], [0.0, 6.66, 5.01], [1.27, 10.79, 5.54], [0.0, 8.75, 6.37], [1.26, 6.68, 7.13], [-0.0, 10.81, 7.77], [1.26, 8.75, 8.54], [-0.0, 6.68, 9.28], [1.26, 10.82, 9.97], [-0.0, 8.76, 10.72], [1.26, 6.69, 11.45], [-0.01, 10.82, 12.16], [1.26, 8.76, 12.9], [-0.0, 6.7, 13.62], [1.26, 10.83, 14.34], [0.01, 8.77, 15.07], [1.26, 6.71, 15.81], [0.0, 10.84, 16.53], [1.26, 8.78, 17.28], [-0.02, 6.71, 17.97], [1.26, 10.82, 18.74], [-0.01, 8.76, 19.48], [1.25, 6.7, 20.14], [1.26, 10.17, 21.14], [1.28, 7.98, 22.44], [-0.03, 12.05, 22.04], [0.02, 9.97, 23.37], [1.24, 12.02, 24.18], [0.04, 7.9, 24.84], [1.26, 9.95, 25.57], [-0.02, 12.01, 26.31], [1.27, 7.88, 27.01], [-0.01, 9.94, 27.74], [1.25, 12.0, 28.48], [-0.0, 7.86, 29.19], [1.26, 9.92, 29.92], [-0.01, 11.98, 30.65], [1.26, 7.85, 31.37], [-0.0, 9.91, 32.1], [1.26, 11.97, 32.82], [-0.0, 7.84, 33.54], [1.26, 9.9, 34.28], [-0.0, 11.96, 35.0], [1.26, 7.83, 35.71], [0.0, 9.88, 36.48], [1.26, 11.94, 37.16], [0.0, 7.81, 37.87], [1.26, 9.87, 38.7], [0.0, 11.92, 39.32], [1.27, 7.8, 40.02], [2.53, 8.52, 2.02], [3.8, 6.57, 2.95], [2.53, 10.68, 3.23], [3.8, 8.71, 4.19], [2.53, 6.66, 5.01], [3.79, 10.79, 5.54], [2.53, 8.75, 6.37], [3.79, 6.68, 7.13], [2.53, 10.81, 7.77], [3.79, 8.75, 8.55], [2.53, 6.68, 9.28], [3.79, 10.82, 9.97], [2.52, 8.76, 10.72], [3.79, 6.69, 11.45], [2.52, 10.82, 12.16], [3.78, 8.76, 12.9], [2.52, 6.7, 13.63], [3.78, 10.83, 14.34], [2.52, 8.77, 15.09], [3.78, 6.71, 15.81], [2.52, 10.84, 16.53], [3.77, 8.78, 17.28], [2.52, 6.71, 17.99], [3.77, 10.82, 18.74], [2.51, 8.76, 19.51], [3.78, 6.7, 20.14], [3.77, 10.16, 21.14], [3.75, 7.98, 22.44], [2.51, 12.14, 22.06], [2.52, 9.99, 23.34], [3.79, 12.02, 24.18], [2.52, 7.91, 24.75], [3.77, 9.95, 25.57], [2.52, 12.01, 26.32], [3.77, 7.88, 27.01], [2.52, 9.94, 27.75], [3.79, 12.0, 28.48], [2.52, 7.86, 29.2], [3.79, 9.92, 29.92], [2.52, 11.98, 30.65], [3.79, 7.85, 31.37], [2.52, 9.91, 32.1], [3.79, 11.97, 32.82], [2.53, 7.84, 33.54], [3.79, 9.9, 34.28], [2.53, 11.96, 35.0], [3.79, 7.82, 35.71], [2.53, 9.88, 36.48], [3.79, 11.94, 37.16], [2.53, 7.81, 37.87], [3.79, 9.87, 38.7], [2.53, 11.92, 39.32], [3.8, 7.8, 40.02], [2.52, 2.02, 21.19]], "top_of_the_easiest_route_A": [[-1.26, 10.34, 0.87], [-2.53, 6.25, 0.92], [-2.53, 9.82, 40.98], [-1.26, 11.95, 41.42], [-1.26, 8.12, 42.4], [1.26, 4.15, 0.87], [0.0, 0.06, 0.92], [0.0, 3.63, 40.98], [1.26, 5.76, 41.42], [1.26, 1.93, 42.4], [1.26, 10.34, 0.87], [0.0, 6.25, 0.92], [0.0, 9.82, 40.98], [1.26, 11.95, 41.42], [1.26, 8.12, 42.4], [3.79, 10.34, 0.87], [2.53, 6.25, 0.92], [2.53, 9.82, 40.98], [3.79, 11.95, 41.42], [3.79, 8.12, 42.4], [-2.53, 8.53, 2.01], [-1.26, 6.62, 2.96], [-2.52, 10.73, 3.19], [-1.26, 8.79, 4.18], [-2.52, 6.77, 5.01], [-1.26, 10.9, 5.49], [-2.52, 8.89, 6.35], [-1.26, 6.83, 7.12], [-2.52, 10.97, 7.74], [-1.25, 8.93, 8.52], [-2.52, 6.87, 9.26], [-1.25, 11.02, 9.94], [-2.52, 8.97, 10.68], [-1.26, 6.91, 11.43], [-2.52, 11.06, 12.13], [-1.25, 9.0, 12.86], [-2.54, 6.95, 13.59], [-1.21, 11.09, 14.3], [-2.52, 9.03, 14.98], [-1.3, 6.99, 15.78], [-2.43, 11.13, 16.38], [-1.29, 9.09, 17.17], [-2.54, 7.04, 18.03], [-1.32, 11.32, 19.07], [-2.58, 9.23, 19.26], [3.79, 1.1, 20.24], [-1.29, 9.76, 21.24], [-1.29, 7.7, 22.65], [-2.51, 11.86, 21.87], [-2.52, 9.76, 23.43], [-1.24, 11.83, 24.05], [-2.52, 7.69, 24.86], [-1.25, 9.77, 25.56], [-2.52, 11.83, 26.24], [-1.25, 7.71, 27.0], [-2.52, 9.78, 27.73], [-1.26, 11.84, 28.44], [-2.52, 7.72, 29.18], [-1.26, 9.79, 29.91], [-2.52, 11.86, 30.63], [-1.26, 7.73, 31.36], [-2.52, 9.8, 32.09], [-1.26, 11.87, 32.81], [-2.52, 7.75, 33.53], [-1.26, 9.81, 34.28], [-2.52, 11.88, 34.99], [-1.26, 7.76, 35.7], [-2.52, 9.83, 36.47], [-1.26, 11.89, 37.16], [-2.52, 7.77, 37.87], [-1.26, 9.84, 38.69], [-2.52, 11.9, 39.32], [-1.26, 7.79, 40.02], [0.0, 2.34, 2.01], [1.27, 0.42, 2.96], [0.01, 4.54, 3.19], [1.27, 2.6, 4.18], [0.0, 0.58, 5.01], [1.27, 4.71, 5.5], [0.0, 2.7, 6.35], [1.27, 0.64, 7.12], [0.0, 4.78, 7.74], [1.27, 2.74, 8.52], [0.0, 0.68, 9.26], [1.27, 4.82, 9.94], [0.0, 2.77, 10.68], [1.27, 0.72, 11.41], [-0.0, 4.86, 12.13], [1.27, 2.81, 12.83], [0.02, 0.75, 13.59], [1.27, 4.9, 14.29], [0.0, 2.84, 14.98], [1.27, 0.77, 15.8], [-0.09, 4.94, 16.38], [1.27, 2.87, 17.09], [0.01, 0.85, 18.04], [1.27, 5.05, 18.25], [0.06, 3.04, 19.26], [1.27, 1.04, 20.25], [1.27, 3.26, 21.41], [1.26, 1.35, 22.74], [-0.02, 5.66, 21.87], [-0.01, 3.56, 23.43], [1.27, 5.64, 24.06], [0.0, 1.5, 24.86], [1.27, 3.58, 25.57], [-0.0, 5.64, 26.24], [1.27, 1.51, 27.02], [0.0, 3.58, 27.73], [1.27, 5.65, 28.44], [0.0, 1.53, 29.18], [1.27, 3.6, 29.9], [0.01, 5.66, 30.63], [1.27, 1.54, 31.36], [0.0, 3.61, 32.09], [1.27, 5.68, 32.81], [0.0, 1.55, 33.53], [1.27, 3.62, 34.28], [0.0, 5.69, 34.99], [1.27, 1.57, 35.7], [0.0, 3.64, 36.47], [1.27, 5.7, 37.16], [0.0, 1.58, 37.87], [1.27, 3.65, 38.69], [0.0, 5.7, 39.32], [1.27, 1.6, 40.02], [0.0, 8.53, 2.01], [1.27, 6.62, 2.96], [0.0, 10.73, 3.19], [1.27, 8.8, 4.18], [0.01, 6.77, 5.01], [1.27, 10.9, 5.49], [0.01, 8.89, 6.35], [1.27, 6.83, 7.12], [0.0, 10.97, 7.73], [1.27, 8.93, 8.52], [0.01, 6.87, 9.27], [1.27, 11.02, 9.93], [0.01, 8.97, 10.7], [1.27, 6.91, 11.44], [0.02, 11.05, 12.13], [1.27, 9.01, 12.89], [-0.0, 6.95, 13.61], [1.27, 11.09, 14.39], [0.0, 9.04, 15.05], [1.27, 6.97, 15.8], [0.02, 11.15, 16.68], [1.27, 9.08, 17.18], [-0.04, 7.06, 17.96], [1.27, 11.27, 19.03], [-0.02, 9.18, 19.24], [1.27, 7.19, 20.16], [1.27, 9.73, 21.21], [1.26, 7.7, 22.61], [-0.0, 11.82, 21.72], [0.0, 9.76, 23.35], [1.27, 11.76, 24.08], [0.0, 7.7, 24.8], [1.27, 9.75, 25.54], [0.01, 11.83, 26.27], [1.27, 7.7, 27.0], [0.01, 9.78, 27.73], [1.27, 11.84, 28.46], [0.01, 7.72, 29.18], [1.27, 9.79, 29.91], [0.0, 11.86, 30.63], [1.27, 7.73, 31.36], [0.0, 9.8, 32.09], [1.27, 11.87, 32.81], [0.0, 7.74, 33.53], [1.27, 9.81, 34.28], [0.0, 11.88, 34.99], [1.27, 7.76, 35.7], [0.0, 9.83, 36.47], [1.27, 11.89, 37.16], [0.0, 7.77, 37.87], [1.27, 9.84, 38.69], [0.0, 11.9, 39.32], [1.27, 7.79, 40.02], [2.53, 8.53, 2.01], [3.8, 6.62, 2.96], [2.53, 10.73, 3.19], [3.8, 8.79, 4.18], [2.53, 6.77, 5.01], [3.8, 10.9, 5.49], [2.53, 8.89, 6.35], [3.8, 6.83, 7.12], [2.53, 10.97, 7.73], [3.79, 8.93, 8.52], [2.53, 6.87, 9.27], [3.79, 11.02, 9.94], [2.53, 8.97, 10.7], [3.8, 6.91, 11.43], [2.52, 11.05, 12.13], [3.79, 9.0, 12.85], [2.54, 6.95, 13.61], [3.75, 11.09, 14.3], [2.54, 9.04, 15.05], [3.83, 6.99, 15.78], [2.52, 11.15, 16.68], [3.82, 9.09, 17.17], [2.57, 7.06, 17.96], [3.86, 11.32, 19.06], [2.55, 9.18, 19.24], [3.8, 7.3, 20.24], [3.82, 9.76, 21.24], [3.82, 7.7, 22.65], [2.53, 11.82, 21.72], [2.53, 9.76, 23.35], [3.77, 11.83, 24.05], [2.53, 7.7, 24.8], [3.78, 9.77, 25.56], [2.53, 11.83, 26.27], [3.79, 7.71, 27.0], [2.53, 9.78, 27.73], [3.8, 11.84, 28.44], [2.53, 7.72, 29.18], [3.8, 9.79, 29.91], [2.54, 11.86, 30.63], [3.8, 7.73, 31.36], [2.53, 9.8, 32.09], [3.8, 11.87, 32.81], [2.53, 7.74, 33.53], [3.8, 9.81, 34.28], [2.53, 11.88, 34.99], [3.8, 7.76, 35.7], [2.53, 9.83, 36.47], [3.8, 11.89, 37.16], [2.53, 7.77, 37.87], [3.8, 9.84, 38.69], [2.53, 11.9, 39.32], [3.8, 7.79, 40.02], [1.27, 4.96, 20.24]]}, "notes_on_the_results": {"doubts": ["For Be as an interstitial, or on a site beside an interstitial Cu atom, at the boundary: in this narrow cell it can travel through its periodic image, by a closed row of displaced atoms or by leaving a part of itself behind, which is no lone defect's route. Such forms, and the hops whose proposed paths do so, were set aside. ", "For Be as an interstitial, or on a site beside an interstitial Cu atom, at the boundary: at its highest point along [1-10] the two sides have sheared by 0.7 Å, which one defect couldn't do to a wide boundary, so that barrier may depend on the cell's width."]}, "run_times": ["search for forms and paths on the learned potential PET-MAD, 25 runs (107 to 233 atoms): 1 to 2,676 s each on 8 vCPUs (AMD EPYC, AMD EPYC 9755, AMD EPYC 9845, Intel Xeon).", "search for forms and paths on the learned potential PET-MAD, 3 runs (231 to 233 atoms): 1,484 to 6,231 s each on 16 vCPUs (AMD EPYC 9755, Intel Xeon 6975P-C, Intel Xeon Platinum 8375C).", "force constants on the learned potential PET-MAD, from which DFT's optimiser starts, 35 runs (231 to 233 atoms): 79 to 644 s each on 8 vCPUs (AMD EPYC 9755).", "r²SCAN relaxations of forms, paths and saddles in the DFT code, 43 runs (231 to 233 atoms): 14 to 316 s each on one H100.", "r²SCAN single point, with a search for lower electronic states, in the DFT code, 30 runs (107 to 233 atoms): 33 to 139 s each on one H100.", "PBEsol stresses of the perfect crystal, for its lattice, in the DFT code (1 atoms): 4 s on 16 vCPUs (AMD EPYC).", "PBEsol single point, with a search for lower electronic states, in the DFT code, 10 runs (231 to 233 atoms): 42 to 63 s each on one H100.", "RPBE stresses of the perfect crystal, for its lattice, in the DFT code (1 atoms): 5 s on 16 vCPUs (AMD EPYC).", "RPBE single point, with a search for lower electronic states, in the DFT code, 10 runs (231 to 233 atoms): 45 to 55 s each on one H100.", "r²SCAN single point, with a search for lower electronic states, in the DFT code (232 atoms): 110 s on one H200.", "PBEsol single point, with a search for lower electronic states, in the DFT code (232 atoms): 45 s on one H200.", "RPBE single point, with a search for lower electronic states, in the DFT code (232 atoms): 41 s on one H200.", "r²SCAN relaxations of forms, paths and saddles in the DFT code, 9 runs (107 to 109 atoms): 183 to 1,012 s each on 8 vCPUs (AMD EPYC 9755).", "PBEsol single point, with a search for lower electronic states, in the DFT code, 9 runs (107 to 109 atoms): 311 to 701 s each on 8 vCPUs (AMD EPYC, AMD EPYC 9755).", "RPBE single point, with a search for lower electronic states, in the DFT code, 9 runs (107 to 109 atoms): 339 to 714 s each on 8 vCPUs (AMD EPYC, AMD EPYC 9755).", "r²SCAN single point, with a search for lower electronic states, in the DFT code (108 atoms): 371 s on 16 vCPUs (AMD EPYC)."]}